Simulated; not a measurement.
{"formula": "Fe4Co3", "space_group": "C2/m", "property": "electric field gradients and quadrupole couplings", "method": {"name": "r²SCAN", "program": "dft", "known_error": "In our tests on 74 crystals, none a known magnet or with a U, 83 quadrupole couplings lay typically 10% from the measured ones, but small ones can be far off, and in four salts with nearly degenerate d orbitals Fe's Mössbauer splittings were mostly 1.6 to 3 times too large."}, "notes": ["The gradients are for atoms at rest. Vzz is the tensor's principal value of largest size. A coupling is the size of eQVzz/h, for the isotope's tabulated quadrupole moment Q (Stone, IAEA, INDC(NDS)-0833, 2021). A site's number counts its element's sites in the structure's order.", "The gradients are those of the magnetic state, whose order, uneven filling of the orbitals or slight distortion can give a site a gradient or an asymmetry that the structure's symmetry forbids. Where it makes a site's atoms differ, the largest is given. An NQR line leaves out the hyperfine field of that order, which would split it.", "The remaining notes are on the crystal's structure and ground state.", "r²SCAN puts the magnetic metals Cr, Fe and Co too low in energy beside many of their compounds, so one that has been made can seem unstable, most of all where that element is among its competing phases.", "r²SCAN can give a metal moments that are too large, or that the real one lacks, and can choose the wrong order."], "caution": "Some of these results are doubtful; see the notes after them.", "values": {"sites": {"Fe1": {"Vzz_1e21_V_per_m2": 0.25, "asymmetry": 0.28}, "Fe2": {"Vzz_1e21_V_per_m2": 1.3, "asymmetry": 0.7}, "Co1": {"Vzz_1e21_V_per_m2": 0.36, "asymmetry": 0.36, "Vzz_axis": "at 53° to its shortest bond (to Fe)", "isotope": "59Co", "quadrupole_coupling_size_MHz": 3.65, "highest_NQR_line_MHz": 0.772}, "Co2": {"Vzz_1e21_V_per_m2": -0.99, "asymmetry": 0.94, "Vzz_axis": "at 36° to its shortest bond (to Fe)", "isotope": "59Co", "quadrupole_coupling_size_MHz": 10.1, "highest_NQR_line_MHz": 1.95}}}, "structure": {"cell": {"a": 9.019, "b": 2.828, "c": 6.348, "beta": 98.36}, "sites": [["Fe", "4i", 0.2889, 0, 0.8557], ["Fe", "4i", 0.4309, 0, 0.2869], ["Co", "2a", 0, 0, 0], ["Co", "4i", 0.1431, 0, 0.4296]], "relaxed_in": "r²SCAN", "starting_structure": "a calculated one from the Alexandria database"}, "ground_state": {"method": "r²SCAN", "program": "dft", "energy_above_hull_meV_per_atom": 36, "magnetic_order": "ferromagnetic"}, "notes_on_the_results": {"notes": ["At Co1, a coarser mesh of k-points changes the gradient by 6%.", "By Löwdin's projections, Co1's d orbitals hold 7.77 electrons, and dxy + dx²−y² − (dxz + dyz)/2 − dz² is +0.01, with z along the axis of Vzz; Co2's d orbitals hold 7.75 electrons, and dxy + dx²−y² − (dxz + dyz)/2 − dz² is −0.03, with z along the axis of Vzz. These counts move charge from anions to cations, so they compare only between sites with like neighbours, and to about 0.03 electron. A positive imbalance makes Vzz more positive, but uneven p orbitals, which aren't counted, often outweigh it.", "At Fe1 and Fe2, a coarser mesh of k-points may change the gradient by up to a quarter, or by 0.04 × 10²¹ V/m² where it is small.", "Where the asymmetry is near 1, Vzz's sign and axis say little.", "The remaining notes are on the crystal's structure and ground state.", "Another structure of this formula, one from Alexandria in space group I4/mmm, lies 29 meV per atom below the crystal."]}, "run_times": {"this_property": ["r²SCAN single point with electric field gradients, 2 runs (7 atoms, spin-polarised): 87 s (2,420 k-points) and 2.4 min (5,400 k-points) on 16 vCPUs (AMD EPYC).", "r²SCAN single point (7 atoms, 1,152 k-points, spin-polarised): 56 s on 16 vCPUs (AMD EPYC).", "Together these used 76 vCPU-minutes."]}}